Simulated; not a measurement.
{"formula": "Sr2LaSbO6", "space_group": "P2_1/c", "property": "lattice thermal conductivity", "of": {"temperature_K": 300}, "method": {"name": "the phonons' Boltzmann equation with three-phonon, four-phonon and isotope scattering, and wave-like tunnelling between branches, on forces from r²SCAN", "program": "The DFT code, phono3py 4.13 and FourPhonon 1.3, with our own scripts for the force constants", "known_error": "In our test of r²SCAN near 300 K on 44 crystals that are bonded in three dimensions, it lay typically 13% above single crystals' measured values and 50% above polycrystals', and one in ten was off by a factor of 2."}, "notes": ["The crystal is taken as perfectly ordered, and any mixing of its elements on one kind of site, as in a solid solution, would usually lower the conductivity, and greatly if their masses differ widely.", "The conductivity is a mean over directions, for the perfect lattice as it is at 0 K, whether or not that survives to this temperature.", "The force constants were fitted to the forces in 70 randomly displaced supercells, with Born charges found by perturbation theory with r²SCAN.", "The strongest bonds set the cubic forces' share, which says little of a loosely held atom.", "The carriers' medians are weighted by the heat that each mode carries, and that of the free path needn't be the product of the other two. These medians follow whichever modes still carry the heat, so more scattering can raise them.", "Branches are counted from the lowest at each wavevector.", "The phonons' mesh has 315 wavevectors, and a listed mode's share of the heat is that of all its equivalent wavevectors together. The modes nearest Γ also stand for the longer waves that the mesh misses, so their shares, and those of the lowest frequencies, depend on the mesh.", "Tunnelling between branches is in the conductivity, and is left out of the shares of the heat and of the medians.", "The grains' walls are taken to scatter every phonon. The values by axis within one grain have the bulk crystal's tunnelling.", "An element's sites are numbered in the order in which the structure lists them.", "Wavevectors q are in the reciprocal axes of the conventional cell.", "The values leave out spin–orbit coupling.", "The remaining notes are on the crystal's structure and ground state.", "The gap in r²SCAN is typically 20 to 30% too narrow, by our tests."], "caution": "The crystal's structure or ground state is in some doubt; see the notes after the results.", "values": {"conductivity_W_per_m_K": 2.3, "conductivity_by_axis_W_per_m_K": {"a": 2.2, "b": 2.2, "c": 2.2}, "principal_conductivities_W_per_m_K": [2.1, 2.2, 2.5], "isotopically_pure_conductivity_W_per_m_K": 2.3, "conductivity_in_100_nm_grains_W_per_m_K": 1.8, "conductivity_by_axis_within_one_100_nm_grain_W_per_m_K": {"a": 1.8, "b": 1.8, "c": 1.7}, "frequency_below_which_heat_is_carried_in_100_nm_grains_cm-1": {"50%": 64, "90%": 204}, "percent_of_heat_by_the_lowest_three_branches_in_100_nm_grains": 58, "lattice_thermal_diffusivity_mm2_per_s": 1.0, "isochoric_heat_capacity_MJ_per_m3_K": 2.26, "heat_carriers": {"median_free_path_nm": 23, "median_speed_km_per_s": 2.8, "median_lifetime_ps": 6.2, "percent_of_heat_capacity_that_carries_half_the_heat": 0.43}, "frequency_below_which_heat_is_carried_cm-1": {"50%": 53, "90%": 173}, "percent_of_heat_by_frequency_cm-1": {"0 to 50": 48, "50 to 100": 28, "100 to 150": 11, "150 to 200": 5, "200 to 250": 1, "250 to 300": 1, "300 to 350": 1, "over 350": 5}, "percent_of_heat_by_branch": {"1": 20, "2": 22, "3": 25, "4": 2, "5": 3, "6": 1, "7 to 60": 26}, "modes_that_carry_the_most_heat": [{"branch": 3, "at": "q = (0, 0, 1/5)", "equivalent_wavevectors": 2, "frequency_cm-1": 48, "speed_km_per_s": 5.9, "lifetime_ps": 15, "percent_of_heat": 4.3}, {"branch": 3, "at": "q = (1/9, 0, 0)", "equivalent_wavevectors": 2, "frequency_cm-1": 42, "speed_km_per_s": 5.3, "lifetime_ps": 15, "percent_of_heat": 3.5}, {"branch": 3, "at": "q = (1/9, 1/7, −1/5)", "equivalent_wavevectors": 4, "frequency_cm-1": 62, "speed_km_per_s": 5.3, "lifetime_ps": 7.7, "percent_of_heat": 3.2}, {"branch": 3, "at": "q = (1/9, 0, −1/5)", "equivalent_wavevectors": 2, "frequency_cm-1": 42, "speed_km_per_s": 5.6, "lifetime_ps": 12, "percent_of_heat": 2.9}, {"branch": 2, "at": "q = (0, 1/7, 0)", "equivalent_wavevectors": 2, "frequency_cm-1": 28, "speed_km_per_s": 3.4, "lifetime_ps": 26, "percent_of_heat": 2.9}, {"branch": 3, "at": "q = (0, 1/7, 0)", "equivalent_wavevectors": 2, "frequency_cm-1": 46, "speed_km_per_s": 5.6, "lifetime_ps": 9.7, "percent_of_heat": 2.9}, {"branch": 3, "at": "q = (1/9, 1/7, 0)", "equivalent_wavevectors": 4, "frequency_cm-1": 66, "speed_km_per_s": 5.6, "lifetime_ps": 6.2, "percent_of_heat": 2.9}, {"branch": 3, "at": "q = (0, 1/7, 1/5)", "equivalent_wavevectors": 4, "frequency_cm-1": 64, "speed_km_per_s": 5.3, "lifetime_ps": 5.9, "percent_of_heat": 2.4}], "heat_capacity_weighted_anharmonic_linewidth_percent_of_frequency": 3.3, "cubic_forces_at_classical_thermal_displacements_percent_of_harmonic": 15, "four_phonon_percent_of_heat_carrying_phonons_scattering": 12, "tunnelling_percent_of_conductivity": 18}, "structure": {"cell": {"a": 5.907, "b": 6.055, "c": 10.266, "beta": 124.69}, "sites": [["Sr", "4e", 0.2618, 0.0444, 0.7492], ["La", "2a", 0, 0, 0], ["Sb", "2d", 0.5, 0, 0.5], ["O", "4e", 0.1792, 0.0369, 0.2742], ["O", "4e", 0.2745, 0.6859, 0.0463], ["O", "4e", 0.3758, 0.229, 0.0557]], "relaxed_in": "r²SCAN", "starting_structure": "a calculated one from the Materials Project"}, "ground_state": {"method": "r²SCAN", "program": "dft", "energy_above_hull_meV_per_atom": 0, "magnetic_order": "none"}, "notes_on_the_results": {"notes": ["The direction of the lowest principal value lies 22° from c.", "The conductivity would be 13% higher without four-phonon scattering, and unchanged in the relaxation-time approximation.", "Our own correction for the longest sound waves, which phono3py's mesh samples poorly, gives 15% of the conductivity.", "Tunnelling isn't calculated again for the mean values without four-phonon scattering, with one isotope of each element and in grains, but is held at 0.41 W/(m K).", "By the fitted force constants, the lowest optical mode at Γ is 80 cm⁻¹, with 38% of its kinetic energy on La, 36% on Sr, 13% on O and 13% on Sb; and the lowest mode of the waves that double the cell, at q = (1/2, 0, 0), is 39 cm⁻¹, with 41% of its kinetic energy on Sr, 37% on La and 22% on O (10% on O1). Under 40 cm⁻¹ the fit can be off by tens of cm⁻¹, and can hide a weak instability.", "A separate calculation of its harmonic spectrum, by frozen waves, found no imaginary mode at its own wavevectors.", "The remaining notes are on the crystal's structure and ground state.", "Learned potentials relaxed some other structures of this formula and put them higher, and DFT didn't calculate them, so one may still be lower."]}, "run_times": {"this_property": ["Drawing of randomly displaced supercells: 2 s on 4 vCPUs (Intel Xeon).", "r²SCAN single point, 58 runs: from 9 s (100 atoms, 2 k-points) to 35 s (100 atoms, 6 k-points) on 16 vCPUs (AMD EPYC), summing to 17 min.", "r²SCAN single point, 16 runs: from 24 s (60 atoms, 4 k-points) to 32 s (80 atoms, 2 k-points) on 4 vCPUs (AMD EPYC), summing to 7.4 min.", "r²SCAN DFPT permittivity and Born charges with their ground state (20 atoms, 36 k-points, further k-points of its own for the field's response): 15 s on 16 vCPUs (AMD EPYC).", "phono3py and FourPhonon, phonon Boltzmann transport with three-phonon scattering and randomly sampled four-phonon processes, after a fit of force constants to given forces (20 atoms, 315 three-phonon q-points): 5.7 min on 16 vCPUs (AMD EPYC).", "Together these used 6.7 vCPU-hours."]}}